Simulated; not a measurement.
{"formula": "Y3Rh2Ga3", "space_group": "Cmcm", "property": "electric field gradients and quadrupole couplings", "method": {"name": "r²SCAN", "program": "dft", "known_error": "In our tests on 74 crystals, 83 quadrupole couplings of various elements lay typically 10% from the measured ones, and within 25% four times in five, though small ones can be far off."}, "notes": ["The gradients are for atoms at rest. Vzz is the tensor's principal value of largest size. A coupling is the size of eQVzz/h, for the isotope's tabulated quadrupole moment Q (Stone, IAEA, INDC(NDS)-0833, 2021). A site's number counts its element's sites in the structure's order."], "caution": "Some of these results are doubtful; see the notes after them.", "values": {"sites": {"Y1": {"Vzz_1e21_V_per_m2": -4.08, "asymmetry": 0.59}, "Y2": {"Vzz_1e21_V_per_m2": -2.76, "asymmetry": 0.06}, "Rh": {"Vzz_1e21_V_per_m2": -6.49, "asymmetry": 0.07}, "Ga1": {"Vzz_1e21_V_per_m2": -1.9, "asymmetry": 0.97, "isotope": "69Ga", "quadrupole_coupling_size_MHz": 7.87, "highest_NQR_line_MHz": 4.51}, "Ga2": {"Vzz_1e21_V_per_m2": -5.69, "asymmetry": 0.46, "Vzz_axis": "along a", "isotope": "69Ga", "quadrupole_coupling_size_MHz": 23.5, "highest_NQR_line_MHz": 12.2}}}, "structure": {"cell": {"a": 4.253, "b": 10.778, "c": 14.236}, "sites": [["Y", "4c", 0, 0.143, 0.25], ["Y", "8f", 0, 0.4167, 0.1099], ["Rh", "8f", 0, 0.2862, 0.5888], ["Ga", "4c", 0, 0.8395, 0.25], ["Ga", "8f", 0, 0.1183, 0.0394]], "relaxed_in": "r²SCAN", "starting_structure": "a guess, made by putting other elements into a structure that a learned potential had relaxed, and scaling its cell"}, "ground_state": {"method": "r²SCAN", "program": "dft", "energy_above_hull_meV_per_atom": 25, "magnetic_order": "none"}, "notes_on_the_results": {"notes": ["At Ga1, a coarser mesh of k-points changes the gradient by 5%.", "By Löwdin's projections, Ga1's p orbital along the axis of Vzz holds 0.87 electrons, and the two across it 0.89 each on average; Ga2's p orbital along the axis of Vzz holds 0.85 electrons, and the two across it 0.77 each on average. These counts move charge from anions to cations, so they compare only between sites with like neighbours, and to about 0.03 electron. In our tests an imbalance of under 0.2 electron followed the gradient poorly.", "At Y1, Y2 and Rh, a coarser mesh of k-points may change the gradient by up to a quarter, or by 0.04 × 10²¹ V/m² where it is small.", "Where the asymmetry is near 1, Vzz's sign and axis say little."]}, "run_times": {"this_property": ["r²SCAN single point with electric field gradients, 2 runs (16 atoms): 18 s (648 k-points) and 23 s (288 k-points) on 16 vCPUs.", "r²SCAN single point (16 atoms, 288 k-points): 11 s on 16 vCPUs (AMD EPYC).", "Together these used 14 vCPU-minutes."]}}